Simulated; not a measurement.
{"step": "MoBr4* + H* → MoBr3* + HBr*", "face": "hexagonal MoSi₂(10-11)", "about": "Part of a network of reactions for the thermal atomic layer deposition of MoSi2 on itself. The slab was cut from the crystal at rev-vdW-DF2's lattice (a = 4.612, c = 6.600 Å), and is 6.8 Å thick, with its lowest 45% of atoms held and Si outermost. In rev-vdW-DF2 it had the lowest surface energy, by only 0.7%, of 24 endings of 6 low-index faces that aren't polar, each in its smallest cell, at chemical potentials midway between those of the film's equilibria with its two neighbouring solids. In rev-vdW-DF2's tests of this slab with Cl, CO and an adatom, a finer k-mesh than the energies' moved an energy of adsorption by up to 0.02 eV (1.5%), a wider cell (where the site was the same) by 0.02 eV (1.3%), and more held layers by 0.03 eV (2.0%), where the percentages are of those energies' mean size. The solid MoSi2 of a cycle's reactions is the usual form, against which this one's static energy is +0.028 eV an atom in rev-vdW-DF2. The film is taken to be this form of the crystal, though it may grow in another, or be amorphous.", "method": "Plane-wave PAW DFT in our DFT code. rev-vdW-DF2 made the structures and vibrations, from starts that learned potentials proposed, and r²SCAN+rVV10, optB88-vdW and RPBE are single points on those structures. optB88-vdW is close kin to rev-vdW-DF2, so their agreement shows little, and RPBE has no dispersion, so it binds large fragments too weakly. A star marks what is adsorbed. Each fragment is alone in its cell on a clean face, where a film that grows is crowded and rough. Energies are electronic, with no zero-point energy unless they say so. The slab is Mo18Si42, with its lowest 27 atoms held, in a cell of 1.07 nm² by 22.5 Å, with a dipole correction. Its k-mesh is 2×2 shifted for structures and 3×3 for energies, which are extrapolated from a Gaussian smearing of 0.2 eV. Each energy had a search for lower electronic states. rev-vdW-DF2's also tested for a magnet, and the other methods have spin only where it found one. Wavenumbers are with the slab held still, so by the reduced mass the stretch of a bond to one of its atoms is too low, by up to about half where that atom is much the lighter. Reactants and products are each at their lowest found, and apart, from runs that aren't among those timed here. For a metal complex that any cycle doses, a whole silane, H2, O2, O3 and N2O, that is only among the forms in which it lands from the gas. Atoms count as bonded within 1.22 times the sum of their covalent radii plus 0.1 Å, and hollows of different stacking aren't told apart.", "search": "The learned potential PET-MAD began 36 scans and 80 guesses with the bonds half made, and refined the lowest. Another learned potential climbed from 32 copies of the lowest tops. DFT tried 2 of the lowest paths, and a lower one may exist. Moves between sites and conformers are taken to be faster than the step. One calculator jumped between all these structures, which is the likely cause of any warning on its trajectory's energy.", "known_errors": ["Against 15 barriers of small molecules on Ru, Rh, Ir and NiAl, derived from measurements (three are those of functionals that match molecular beams, one of them RPBE), the mean absolute error was 0.41 eV (46% of the mean size) in rev-vdW-DF2, 0.50 (55%) in r²SCAN+rVV10, 0.35 (39%) in optB88-vdW and 0.16 (18%) in RPBE. On average rev-vdW-DF2 put the 7 from the gas 0.56 eV (77%) too low, the 5 splittings on the surface 0.29 eV (31%) too low and the 3 recombinations 0.28 eV (22%) too high. In rev-vdW-DF2, 29 differences between them of over 0.2 eV (0.87 on average) were 58% off, and 86% had the right sign. So rev-vdW-DF2 missed our pass mark (0.2 eV and 25%, with differences under 50% off and 85% right in sign). RPBE met it. Trends between faces are barely tested. No measured case had a halogen, a precursor or a large ligand, or was on Mo or a silicide.", "In all 26 whole reactions that were checked against tabulated enthalpies (of metal halides, carbonyls and RuO₄), all four methods put the way from the gaseous precursor to the film too far uphill, by a mean 1.6 to 1.9 eV a molecule (47% to 57% of the mean size). Their spread doesn't show this error, and how it's shared among the steps is unknown.", "A random 162 steps were searched again on PET-MAD alone, about three times as hard and from another seed. In rev-vdW-DF2 its top was over 0.1 eV lower (about 14% of a typical barrier) in 24, and that much higher in 11. Only 10 of the lower ones were converged saddles that lead to the products, and those were at most 0.5 eV lower.", "As a test of the program alone, VASP made r²SCAN+rVV10 single points on the same structures for 1099 steps of smaller fragments without spin. Its barriers differed from our DFT code's by a mean 0.004 eV (0.6% of their mean size), and by at most 0.03."], "outcome": "On the lowest proposed path DFT couldn't converge this step's saddle, so the barrier is only an estimate, which may be too high or too low. The top is no stationary point: DFT relaxed it with its reacting coordinates held where PET-MAD's path was highest, and with springs on any other bond within the adsorbate that was about to part. ", "reaction_energy_eV": {"rev-vdW-DF2": 1.06, "r²SCAN+rVV10": 1.27, "optB88-vdW": 0.97, "RPBE": 0.73, "range": "0.54 eV, 54% of their mean size (0.30 eV without RPBE)", "signs": "agree"}, "in_rev-vdW-DF2": {"apart": {"MoBr4*": "Mo to 1 Mo and 3 Si; Br to 1 Mo; Br to 2 Si (×2)", "H*": "H to 1 Mo and 1 Si", "MoBr3*": "Mo to 2 Mo and 3 Si; Br to 1 Mo and 2 Si; Br to 1 Si", "HBr*": "no bond to the slab"}, "at_the_top": {"bonds_to_the_slab_Å": {"Mo1–Si(s)": [2.31, 2.32, 2.44], "Mo1–Mo(s)": [2.93, 3.44], "Br3–Si(s)": [2.39, 2.83], "Br4–Si(s)": [2.42]}, "own_bonds_Å": {"Mo1–Br3": 3.04, "Mo1–Br4": 3.05, "Mo1–Br5": 2.48, "Br2–H6": 1.73}, "bader_charge_e": -1.39, "bader_charges_e": {"Mo1": 0.42, "Br2": -0.35, "Br3": -0.52, "Br4": -0.51, "Br5": -0.46, "H6": 0.03}, "work_function_eV": {"clean": 5.07, "with_it": 5.54}, "d_band_centre_of_the_bonded_atoms_when_clean_eV": -0.2, "largest_move_of_a_slab_atom_Å": 0.42, "wavenumbers_cm-1": "885i 24 34 45 51 55 63 67 83 123 131 151 161 181 228 283 555 565", "structure_Å": "Mo1 0.00 0.00 0.91; Br2 3.14 -1.97 1.96; Br3 1.60 2.38 1.90; Br4 -1.96 2.20 1.69; Br5 -0.12 -0.42 3.35; H6 2.95 -2.86 0.49; Mo(s) -0.85 -0.96 -2.28; Mo(s) 2.03 -0.48 -1.15; Si(s) 0.11 1.30 -1.16; Si(s) -2.14 -0.22 0.04; Si(s) -0.16 -2.15 0.07; Si(s) 1.25 3.53 -0.16; Si(s) 3.36 1.44 -0.10; Si(s) -2.93 2.33 -0.52"}}, "notes": ["Past the top further bonds part, to give MoBr2* + HBr* + Br*, so the path doesn't end at the equation's products, and any backward rate follows only from detailed balance."], "doubts": ["Some of these results are doubtful; see the notes after them."], "notes_on_the_results": {"doubts": ["MoBr4* moves an atom of the slab by 1.02 Å, so it doesn't simply lie on the face as that was cut.", "MoBr3* moves an atom of the slab by 1.16 Å, so it doesn't simply lie on the face as that was cut."]}, "run_times": ["a search for a fragment's poses with the learned potential PET-MAD (65 atoms): 690 s on 16 vCPUs (AMD EPYC).", "a search for a step's saddles with the learned potential PET-MAD (66 atoms): 3,990 s on 16 vCPUs (Intel Xeon).", "rev-vdW-DF2 search for a saddle and its ends in our DFT code, with the learned potential PET-MAD choosing the steps (66 atoms): 4,568 s on 16 vCPUs (Intel Xeon).", "rev-vdW-DF2 relaxation of a slab in our DFT code (60 atoms): 35 s on 16 vCPUs (Intel Xeon).", "rev-vdW-DF2 single point on a slab in our DFT code, with a search for lower electronic states, 3 runs (60 to 66 atoms): 17 to 289 s each on 16 vCPUs (AMD EPYC, Intel Xeon).", "r²SCAN+rVV10 single point on a slab in our DFT code, with a search for lower electronic states, 2 runs (60 to 66 atoms): 61 to 97 s each on 16 vCPUs (AMD EPYC).", "optB88-vdW single point on a slab in our DFT code, with a search for lower electronic states, 2 runs (60 to 66 atoms): 19 to 101 s each on 16 vCPUs (AMD EPYC, Intel Xeon).", "RPBE single point on a slab in our DFT code, with a search for lower electronic states, 2 runs (60 to 66 atoms): 34 to 42 s each on 16 vCPUs (Intel Xeon).", "searches for saddles and their ends with a learned potential, and not DFT (66 atoms): 36 s on one shared H100.", "rev-vdW-DF2 force constants of an adsorbate by finite differences in our DFT code (66 atoms): 716 s on 16 vCPUs (Intel Xeon)."]}